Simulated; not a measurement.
{"formula": "Cs2CeI6", "space_group": "Fm-3m", "property": "effective masses", "method": {"name": "r²SCAN+rVV10 without spin–orbit coupling or phonons, as the bare bands' conductivity masses, averaged over each edge's carriers at 300 K", "program": "The DFT code and BoltzTraP2 26.3.1"}, "notes": ["The distance to the next band is the least at one k-point, among the states within 0.1 eV of the edge.", "A density-of-states mass gives the effective density of states at 300 K, and can lie under the conductivity mass where a band isn't parabolic.", "Spin–orbit coupling on its heavy atoms can change the masses markedly.", "Spin–orbit coupling splits a degenerate valence top, and in our tests on nine cubic crystals made the holes' density-of-states mass 1.8 times lighter.", "Values are capped at 50 mₑ. A heavier mass is only rough, and the interpolation's noise can make it far too light.", "The remaining notes are on the crystal's structure and ground state.", "r²SCAN leaves the 4f electron of trivalent Ce at the Fermi level, which can make an insulator a metal. A partly filled 4f shell has several states in r²SCAN, and a calculation can end in one that is up to 0.1 eV per atom above the lowest.", "With spin–orbit coupling a gap in r²SCAN+rVV10 is usually too narrow, so it needn't be nearer the real one than the gap without."], "caution": "Some of these results are doubtful; see the notes after them.", "structure": {"cell": {"a": 11.815}, "sites": [["Cs", "8c", 0.25, 0.25, 0.25], ["Ce", "4a", 0, 0, 0], ["I", "24e", 0.2544, 0, 0]], "relaxed_in": "r²SCAN+rVV10", "starting_structure": "a calculated one, made by putting other elements into a structure from the Materials Project or the Crystallography Open Database and relaxing it with the learned potential PET-OMat"}, "values": {"electron_mass_mₑ": "over 50", "electron_density_of_states_mass_mₑ": 32, "effective_density_of_conduction_states_at_300_K_per_cm3": 4.6e+21, "conduction_bottom_at": "Γ", "distance_to_the_next_conduction_band_eV": 0.17, "hole_mass_mₑ": 1.1, "hole_density_of_states_mass_mₑ": 4.6, "effective_density_of_valence_states_at_300_K_per_cm3": 2.5e+20, "valence_top_at": "Γ", "distance_to_the_next_valence_band_eV": 0.0}, "ground_state": {"method": "r²SCAN+rVV10", "program": "dft", "energy_above_hull_meV_per_atom": 0, "magnetic_order": "none"}, "notes_on_the_results": {"notes": ["Electrons, whose edge lies at Γ: 18000 mₑ in all directions. Their density-of-states mass, with all bands and valleys, is 32.2 mₑ. At the edge's own wavevector, the next band lies 0.20 eV higher. Among the states within 0.1 eV of the edge, that vertical distance falls to about 0.17 eV.", "Three bands meet at the valence top, to within 5 meV.", "HSE06 puts the conduction bottom at L, so the electrons' masses may differ from these.", "With spin–orbit coupling the conduction bottom is at X, so the electrons' masses may differ from these.", "The conduction band may be cerium's 4f, which r²SCAN misplaces.", "A check of the slopes at some points suggests that the interpolation makes the electrons about 8% too light.", "The remaining notes are on the crystal's structure and ground state.", "At its size, the gap in r²SCAN+rVV10 is typically 20 to 40% too narrow, by our tests, and can be under half the real one.", "Its Ce comes out tetravalent, with no moment, which is doubtful in a compound without N, O, F or Cl: in our tests Ce was trivalent in all 30 such compounds that had a gap and a measured structure, though most of their formulas ask for that. So the real crystal, if it exists, may have moments on Ce, and then a narrower gap or none, whatever the method's usual error."], "on_the_method": {"known_error": "We have no test on bands as narrow as its electrons', whose masses depend strongly on the functional, and whose real carriers often hop as small polarons."}}, "run_times": {"this_property": ["r²SCAN+rVV10 single point with band energies, 2 runs (9 atoms, 4×4×4 k-mesh): 9 s (bands at 1 k-point) and 13 s (bands at 10 k-points) on 4 vCPUs.", "r²SCAN+rVV10 single point with band energies, 5 runs (9 atoms, 4×4×4 k-mesh): from 8 s (bands at 150 k-points) to 33 s (bands at 320 k-points) on 16 vCPUs, summing to 91 s.", "BoltzTraP2, band interpolation and Boltzmann transport (9 atoms, 13 bands, 242 irreducible k-points): 8 s on 4 vCPUs (AMD EPYC).", "Together these used 26 vCPU-minutes."]}}